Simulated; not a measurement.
{"series": "Core levels after adsorption of NH3 on hydroxylated HfO₂", "what_changes": "its form and face", "about": "These values are gathered from the members' own records, and the series may have further members that aren't given here. A pair of members is compared in the methods that have both. The methods disagree on it if two put it in opposite orders, each by more than any stated margin, and it's otherwise too close to tell if one is within that margin. Signs are counted likewise. A percentage is null where the mean size is within the margin. Agreement between methods doesn't show that they're right.", "quantities": [{"quantity": "N 1s binding energy from the clean face's vacuum level, in eV", "methods_and_checks": ["Plane-wave PAW DFT in VASP 6.6.1, as the difference of total energies with and without a core hole, corrected on a surface for the hole's periodic images. Each functional takes the same structure, which r²SCAN+rVV10 in our DFT code relaxed, mostly from a learned potential's proposal. Each element's binding energies are tied to one measured line, so the functionals' agreement on their size shows little, and it's their changes between members that test them. The runs have a frozen core, and on our test molecules r²SCAN's 2p shifts of Al, Si, P and S were on average 6 to 7% larger than all-electron PySCF's, by up to 0.6 eV, and some metals' were off by as large a share or more. A small shift whose initial- and final-state parts nearly cancel can be off by a larger one. A member with unlike atoms of an element gives the sort that its note names. Unless the quantity names an element, that atom can be of another element from one member to the next, as the one that binds comes first. Outside metals each face has its own zero, its vacuum level, so a change of binding energy between faces includes that of their potentials, and spectra wouldn't show it as it stands. Members can differ in their site and coverage, and their own records have the known errors."], "members": [{"member": "hydroxylated monoclinic HfO₂(-111), with 2.3 terminal OH and 2.3 bridging OH per nm²", "note": "1s of N in NH3, bonded to 3 H, and to Hf of the surface; its sort is unchecked against measurements", "r²SCAN": 405.07, "HSE06": 405.12, "PBEsol": 404.99}, {"member": "hydroxylated monoclinic HfO₂(001), with 7.6 bridging OH per nm²", "note": "1s of N in NH3, bonded to 3 H, and to Hf of the surface; its sort is unchecked against measurements", "r²SCAN": 405.26, "HSE06": 405.31, "PBEsol": 405.16}, {"member": "amorphous HfO₂ with 6.7 OH per nm²", "note": "1s of N in NH3, bonded to 3 H, and to Hf of the surface; its sort is unchecked against measurements", "r²SCAN": 405.18, "HSE06": 405.23, "PBEsol": 405.06}], "agreement": {"margin": 0.1, "all methods": {"on_each_member's_sign": {"agree": 3, "disagree": 0}, "on_each_pair's_order": {"agree": 1, "disagree": 0, "too_close_to_tell": 2}}, "HSE06 against r²SCAN": {"on_each_member's_sign": {"agree": 3, "disagree": 0}, "on_each_pair's_order": {"agree": 2, "disagree": 0, "too_close_to_tell": 1}, "mean_difference": 0.05, "mean_absolute_difference_as_percent_of_the_mean_size": 0.0, "mean_absolute_difference_in_changes_between_members_as_percent_of_their_mean_size": 0.0}, "PBEsol against r²SCAN": {"on_each_member's_sign": {"agree": 3, "disagree": 0}, "on_each_pair's_order": {"agree": 1, "disagree": 0, "too_close_to_tell": 2}, "mean_difference": -0.1, "mean_absolute_difference_as_percent_of_the_mean_size": 0.0, "mean_absolute_difference_in_changes_between_members_as_percent_of_their_mean_size": 21.1}}}, {"quantity": "shift from free NH3's N bonded to 3 H, in eV", "methods_and_checks": ["Plane-wave PAW DFT in VASP 6.6.1, as the difference of total energies with and without a core hole, corrected on a surface for the hole's periodic images. Each functional takes the same structure, which r²SCAN+rVV10 in our DFT code relaxed, mostly from a learned potential's proposal. Each element's binding energies are tied to one measured line, so the functionals' agreement on their size shows little, and it's their changes between members that test them. The runs have a frozen core, and on our test molecules r²SCAN's 2p shifts of Al, Si, P and S were on average 6 to 7% larger than all-electron PySCF's, by up to 0.6 eV, and some metals' were off by as large a share or more. A small shift whose initial- and final-state parts nearly cancel can be off by a larger one. A member with unlike atoms of an element gives the sort that its note names. Unless the quantity names an element, that atom can be of another element from one member to the next, as the one that binds comes first. Outside metals each face has its own zero, its vacuum level, so a change of binding energy between faces includes that of their potentials, and spectra wouldn't show it as it stands. Members can differ in their site and coverage, and their own records have the known errors."], "members": [{"member": "hydroxylated monoclinic HfO₂(-111), with 2.3 terminal OH and 2.3 bridging OH per nm²", "note": "1s of N in NH3, bonded to 3 H, and to Hf of the surface; counted from free NH3's N bonded to 3 H; its sort is unchecked against measurements", "r²SCAN": -0.45, "HSE06": -0.4, "PBEsol": -0.53}, {"member": "hydroxylated monoclinic HfO₂(001), with 7.6 bridging OH per nm²", "note": "1s of N in NH3, bonded to 3 H, and to Hf of the surface; counted from free NH3's N bonded to 3 H; its sort is unchecked against measurements", "r²SCAN": -0.26, "HSE06": -0.21, "PBEsol": -0.36}, {"member": "amorphous HfO₂ with 6.7 OH per nm²", "note": "1s of N in NH3, bonded to 3 H, and to Hf of the surface; counted from free NH3's N bonded to 3 H; its sort is unchecked against measurements", "r²SCAN": -0.34, "HSE06": -0.29, "PBEsol": -0.46}], "agreement": {"margin": 0.1, "all methods": {"on_each_member's_sign": {"agree": 3, "disagree": 0}, "on_each_pair's_order": {"agree": 1, "disagree": 0, "too_close_to_tell": 2}}, "HSE06 against r²SCAN": {"on_each_member's_sign": {"agree": 3, "disagree": 0}, "on_each_pair's_order": {"agree": 2, "disagree": 0, "too_close_to_tell": 1}, "mean_difference": 0.05, "mean_absolute_difference_as_percent_of_the_mean_size": 14.3, "mean_absolute_difference_in_changes_between_members_as_percent_of_their_mean_size": 0.0}, "PBEsol against r²SCAN": {"on_each_member's_sign": {"agree": 3, "disagree": 0}, "on_each_pair's_order": {"agree": 1, "disagree": 0, "too_close_to_tell": 2}, "mean_difference": -0.1, "mean_absolute_difference_as_percent_of_the_mean_size": 28.6, "mean_absolute_difference_in_changes_between_members_as_percent_of_their_mean_size": 21.1}}}, {"quantity": "shift from the substrate's own line, of a surface atom that the species has changed, in eV", "methods_and_checks": ["Plane-wave PAW DFT in VASP 6.6.1, as the difference of total energies with and without a core hole, corrected on a surface for the hole's periodic images. Each functional takes the same structure, which r²SCAN+rVV10 in our DFT code relaxed, mostly from a learned potential's proposal. Each element's binding energies are tied to one measured line, so the functionals' agreement on their size shows little, and it's their changes between members that test them. The runs have a frozen core, and on our test molecules r²SCAN's 2p shifts of Al, Si, P and S were on average 6 to 7% larger than all-electron PySCF's, by up to 0.6 eV, and some metals' were off by as large a share or more. A small shift whose initial- and final-state parts nearly cancel can be off by a larger one. A member with unlike atoms of an element gives the sort that its note names. Unless the quantity names an element, that atom can be of another element from one member to the next, as the one that binds comes first. Outside metals each face has its own zero, its vacuum level, so a change of binding energy between faces includes that of their potentials, and spectra wouldn't show it as it stands. Members can differ in their site and coverage, and their own records have the known errors."], "members": [{"member": "hydroxylated monoclinic HfO₂(-111), with 2.3 terminal OH and 2.3 bridging OH per nm²", "note": "4f7/2 of surface Hf bonded to 6 O, and to N of the species; its sort is unchecked against measurements", "r²SCAN": 0.13, "HSE06": 0.13, "PBEsol": 0.12}, {"member": "hydroxylated monoclinic HfO₂(001), with 7.6 bridging OH per nm²", "note": "4f7/2 of surface Hf bonded to 6 O, and to N of the species; its sort is unchecked against measurements", "r²SCAN": -0.01, "HSE06": -0.02, "PBEsol": -0.01}, {"member": "amorphous HfO₂ with 6.7 OH per nm²", "note": "4f7/2 of surface Hf bonded to 6 O, and to N of the species; its sort is unchecked against measurements", "r²SCAN": 0.24, "HSE06": 0.25, "PBEsol": 0.22}], "agreement": {"margin": 0.1, "all methods": {"on_each_member's_sign": {"agree": 2, "disagree": 0, "too_close_to_tell": 1}, "on_each_pair's_order": {"agree": 2, "disagree": 0, "too_close_to_tell": 1}}, "HSE06 against r²SCAN": {"on_each_member's_sign": {"agree": 2, "disagree": 0, "too_close_to_tell": 1}, "on_each_pair's_order": {"agree": 3, "disagree": 0}, "mean_difference": 0.0, "mean_absolute_difference_as_percent_of_the_mean_size": 5.3, "mean_absolute_difference_in_changes_between_members_as_percent_of_their_mean_size": 8.0}, "PBEsol against r²SCAN": {"on_each_member's_sign": {"agree": 2, "disagree": 0, "too_close_to_tell": 1}, "on_each_pair's_order": {"agree": 2, "disagree": 0, "too_close_to_tell": 1}, "mean_difference": -0.01, "mean_absolute_difference_as_percent_of_the_mean_size": 7.9, "mean_absolute_difference_in_changes_between_members_as_percent_of_their_mean_size": 8.0}}}]}